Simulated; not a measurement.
{"formula": "K3Dy2YTe6", "space_group": "C2/m", "property": "refractive index and optical absorption", "method": {"name": "r²SCAN+rVV10 by independent particles, moved to HSE06's gap, without excitons, local fields, phonons or spin–orbit coupling", "program": "our DFT code", "known_error": "We have no test with 4f electrons held in the core, and in our tests on 54 other crystals with direct gaps over 1.2 eV, it missed the refractive index measured below the gap by 3% on average."}, "notes": ["If p, d or f levels of Te form a band edge, spin–orbit coupling mixes them, which can brighten a weak or forbidden transition, though not one that parity forbids. The 4f electrons of Dy are held in the core, so every transition from or to them is missing, and the real crystal can absorb light below these onsets.", "The onsets share the error of HSE06's gap. In our tests on six semiconductors with 4f electrons in the core, HSE06's gap was narrower than the measured one, mostly an edge of absorption, by 0.35 eV on average and by up to 0.6.", "Coordinates of k are in the reciprocal axes of the conventional cell.", "The remaining notes are on the crystal's structure and ground state.", "Dy is calculated as trivalent, with its 4f electrons held in the core, so their moment and levels are left out. Its PAW file is pslibrary's, regenerated with an added f projector that was set by agreement with VASP.", "The gap in r²SCAN+rVV10 is typically 20 to 30% too narrow, by our tests.", "With spin–orbit coupling a gap in r²SCAN+rVV10 is usually too narrow, so it needn't be nearer the real one than the gap without.", "The ground state's values with spin–orbit coupling are our DFT code's without it, plus the changes that VASP finds in r²SCAN, since our DFT code can't add it with our PAW files that hold 4f electrons in the core."], "caution": "Some of these results are doubtful; see the notes after them.", "values": {"refractive_index_at_long_wavelengths": 2.48, "electronic_permittivity": 6.17, "refractive_index_at_589_nm": 2.77, "refractive_index_at_589_nm_by_polarisation": {"perpendicular to the ab plane": 2.57, "along b": 2.86, "along a": 2.86}, "birefringence_at_long_wavelengths": 0.167, "birefringence_at_589_nm": 0.295, "abbe_number": null, "onset_of_direct_absorption_at_1_per_μm_eV": 2.93, "onset_above_band_gap_eV": 1.0, "onset_of_direct_absorption_at_10_per_μm_eV": 2.99, "direct_absorption_at_589_nm_per_μm": 0, "efficiency_of_an_ideal_solar_cell_0.5_μm_thick_by_direct_absorption_percent": 3.3}, "structure": {"cell": {"a": 7.717, "b": 13.366, "c": 8.498, "beta": 107.62}, "sites": [["K", "2a", 0, 0, 0], ["K", "4g", 0, 0.3335, 0], ["Dy", "4h", 0, 0.1667, 0.5], ["Y", "2d", 0, 0.5, 0.5], ["Te", "4i", 0.2365, 0, 0.7115], ["Te", "8j", 0.2375, 0.333, 0.7116]], "relaxed_in": "r²SCAN+rVV10", "starting_structure": "a calculated one from the Alexandria database"}, "ground_state": {"method": "r²SCAN+rVV10", "program": "our DFT code", "energy_above_hull_meV_per_atom": 0, "magnetic_order_without_4f_moments": "none"}, "notes_on_the_results": {"notes": ["Every transition is moved up by 0.41 eV, which makes the least direct gap 2.62 eV, as in HSE06. The band gap in HSE06 is 1.93 eV, and without phonons nothing is absorbed between the two.", "The transition across r²SCAN+rVV10's least direct gap, at a point near k = (0, 0.84, 0), is forbidden or nearly so: its Kane energy 2|p|²/m is under 0.01 eV. The first transition at that point whose mean Kane energy is 1 eV or more lies 0.51 eV higher.", "Direct absorption that is under 1 per μm, but can still matter in a thick piece, begins at the least direct gap of 2.62 eV.", "The polarisations' onsets lie close together: their spread, from where one reaches 1 per μm to where all do, is 0.07 eV.", "Up to 10 eV, the mean ε₂, smoothed by 0.1 eV, has peaks of 12 at 3.3 eV, 9.3 at 5.4 eV and 8.7 at 6.4 eV.", "The mean index rises by 0.3307 from 656 to 486 nm, for an Abbe number of 5.3, which doesn't count, since the crystal absorbs at or near those wavelengths.", "Sunlight (AM1.5G) offers 16.2 mA/cm² above the band gap of 1.93 eV, of which a film 500 nm thick on a mirror, with no reflection at its front, absorbs 2.3 by direct transitions. With only the radiative loss of a perfect absorber with that gap, a film's efficiency would be 3.3%. With so indirect a gap a real film also absorbs with a phonon's help, as silicon does, and could be far more efficient.", "Spin–orbit coupling, which is left out, narrows the least direct gap by an estimated 0.13 eV, and may move the onsets by as much. A solar cell's efficiency could be far from this one.", "The remaining notes are on the crystal's structure and ground state.", "The ground state's band edges weren't searched for again with spin–orbit coupling, so its gap with that may be too wide."]}, "run_times": {"this_property": ["Our DFT code, HSE06 single point with band energies (12 atoms, 3×3×3 k-mesh, bands at 8 k-points): 5.9 min on 16 vCPUs (Intel Xeon).", "Our DFT code, r²SCAN+rVV10 single point with independent-particle optics (12 atoms, 45 k-points, 165 bands, k·p interpolation between the k-points): 5.4 min on 4 vCPUs (Intel Xeon).", "Our DFT code, r²SCAN+rVV10 single point with independent-particle optics (12 atoms, 45 k-points, 1 k-point for the optics, 40 empty bands): 96 s on 4 vCPUs (Intel Xeon).", "Together these used 2.0 vCPU-hours."]}}